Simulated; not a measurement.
{"formula": "LaCu3Au2", "space_group": "P6/mmm", "property": "electric field gradients and quadrupole couplings", "method": {"name": "r²SCAN", "program": "dft", "known_error": "These runs use's own PAW data, which differ from the ground state's."}, "notes": ["The gradients are for atoms at rest. Vzz is the tensor's principal value of largest size. A coupling is the size of eQVzz/h, for the isotope's tabulated quadrupole moment Q (Stone, IAEA, INDC(NDS)-0833, 2021).", "Spin–orbit coupling is left out, which can move the gradients at and beside Au. In our tests it moved some heavy elements' by next to nothing, and Bi's in Bi₂Se₃ by over half."], "caution": "Some of these results are doubtful; see the notes after them.", "values": {"sites": {"La": {"Vzz_1e21_V_per_m2": 19.6, "asymmetry": 0.0, "isotope": "139La", "quadrupole_coupling_size_MHz": 97.4, "highest_NQR_line_MHz": 20.9}, "Cu": {"Vzz_1e21_V_per_m2": 5.91, "asymmetry": 0.18, "isotope": "63Cu", "quadrupole_coupling_size_MHz": 31.4, "highest_NQR_line_MHz": 15.8}, "Au": {"Vzz_1e21_V_per_m2": -18.3, "asymmetry": 0.0, "Vzz_axis": "along c", "isotope": "197Au", "quadrupole_coupling_size_MHz": 242, "highest_NQR_line_MHz": 121}}}, "structure": {"cell": {"a": 5.372, "c": 4.297}, "sites": [["La", "1a", 0, 0, 0], ["Cu", "3g", 0.5, 0, 0.5], ["Au", "2c", "1/3", "2/3", 0]], "relaxed_in": "r²SCAN", "starting_structure": "a calculated one from the Alexandria database"}, "ground_state": {"method": "r²SCAN", "program": "dft", "energy_above_hull_meV_per_atom": 84, "magnetic_order": "none"}, "notes_on_the_results": {"notes": ["By Löwdin's projections in the DFT code, Au's d orbitals hold 9.64 electrons, and dxy + dx²−y² − (dxz + dyz)/2 − dz² is 0.00, with z along the axis of Vzz. These counts move charge from anions to cations, so they compare only between sites with like neighbours, and to about 0.03 electron. A positive imbalance makes Vzz more positive, but uneven p orbitals, which aren't counted, often outweigh it.", "The gradient at Au is less sure than the known error says. Those of linear gold(I) were 11 to 38% too small, and those of square-planar gold(III) up to 1.9 mm/s off, most of all where the measured one is near zero.", "At La and Cu, a coarser mesh of k-points may change the gradient by up to a quarter, or by 0.04 × 10²¹ V/m² where it is small."]}, "run_times": {"this_property": ["r²SCAN single point with electric field gradients (6 atoms, 4,275 k-points): 4.8 min on 4 vCPUs (Intel Xeon).", "r²SCAN single point with electric field gradients on a coarser k-mesh as a check (6 atoms, 2,160 k-points): 24 s on 4 vCPUs (Intel Xeon).", "r²SCAN single point (6 atoms, 972 k-points): 23 s on 4 vCPUs (AMD EPYC).", "Together these used 22 vCPU-minutes."]}}